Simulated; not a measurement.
{"series": "on α-cristobalite SiO₂(101) with 4.9 single silanols per nm²: first SiMe₃(NMe₂) binds at O–H and loses NMe₂ as HNMe₂; and in this step HfL₄ displaces the grafted silyl group, which leaves with L", "what_changes": "the ligand L", "about": "These values are gathered from the members' own records, and the series may have further members that aren't given here. A pair of members is compared in the methods that have both. The methods disagree on it if two put it in opposite orders, each by more than any stated margin, and it's otherwise too close to tell if one is within that margin. Signs are counted likewise. A percentage is null where the mean size is within the margin. Agreement between methods doesn't show that they're right.", "quantities": [{"quantity": "the barrier from the lowest earlier minimum on the surface to the saddle, in eV", "methods_and_checks": ["Plane-wave PAW DFT on slabs in the DFT code, with no zero-point terms. A learned potential proposed the structures, r²SCAN+rVV10 converged them, and any other method is a single point on those. This sort of step hasn't been checked against measurements. Where 17 of our saddles' energies from the gas were set against experiments, mostly for small molecules on silicon and metals, r²SCAN+rVV10 was off by 0.38 eV on average (70% of their mean size), and too low in 16. On the same structures the error was 0.30 eV (55%) in rev-vdW-DF2, 0.28 eV (51%) in RPBE. RPBE has no dispersion term, so can put a state that dispersion binds, as it does a large adsorbed molecule, far too high. The methods' agreement is therefore also counted without it."], "members": [{"member": "Cl", "r²SCAN+rVV10": 1.75, "HSE06-D3(BJ)": 1.89, "rev-vdW-DF2": 1.7, "RPBE": 2.39, "ωB97M-V": 1.66}, {"member": "NEtMe", "note": "Its own record lists a doubt.", "r²SCAN+rVV10": 2.32, "HSE06-D3(BJ)": 2.55, "rev-vdW-DF2": 2.41, "RPBE": 3.63, "ωB97M-V": 2.23}], "agreement": {"margin": 0.03, "all methods but RPBE": {"on_each_member's_sign": {"agree": 2, "disagree": 0}, "on_each_pair's_order": {"agree": 1, "disagree": 0}}, "all methods": {"on_each_member's_sign": {"agree": 2, "disagree": 0}, "on_each_pair's_order": {"agree": 1, "disagree": 0}}, "HSE06-D3(BJ) against r²SCAN+rVV10": {"on_each_member's_sign": {"agree": 2, "disagree": 0}, "on_each_pair's_order": {"agree": 1, "disagree": 0}, "mean_difference": 0.185, "mean_absolute_difference_as_percent_of_the_mean_size": 9.1, "mean_absolute_difference_in_changes_between_members_as_percent_of_their_mean_size": 15.8}, "rev-vdW-DF2 against r²SCAN+rVV10": {"on_each_member's_sign": {"agree": 2, "disagree": 0}, "on_each_pair's_order": {"agree": 1, "disagree": 0}, "mean_difference": 0.02, "mean_absolute_difference_as_percent_of_the_mean_size": 3.4, "mean_absolute_difference_in_changes_between_members_as_percent_of_their_mean_size": 24.6}, "ωB97M-V against r²SCAN+rVV10": {"on_each_member's_sign": {"agree": 2, "disagree": 0}, "on_each_pair's_order": {"agree": 1, "disagree": 0}, "mean_difference": -0.09, "mean_absolute_difference_as_percent_of_the_mean_size": 4.4, "mean_absolute_difference_in_changes_between_members_as_percent_of_their_mean_size": 0.0}, "RPBE against r²SCAN+rVV10": {"on_each_member's_sign": {"agree": 2, "disagree": 0}, "on_each_pair's_order": {"agree": 1, "disagree": 0}, "mean_difference": 0.975, "mean_absolute_difference_as_percent_of_the_mean_size": 47.9, "mean_absolute_difference_in_changes_between_members_as_percent_of_their_mean_size": 117.5}}}, {"quantity": "the largest rise on the whole way from the reactants to the products, any desorption included, in eV", "methods_and_checks": ["Plane-wave PAW DFT on slabs in the DFT code, with no zero-point terms. A learned potential proposed the structures, r²SCAN+rVV10 converged them, and any other method is a single point on those. This sort of step hasn't been checked against measurements. Where 17 of our saddles' energies from the gas were set against experiments, mostly for small molecules on silicon and metals, r²SCAN+rVV10 was off by 0.38 eV on average (70% of their mean size), and too low in 16. On the same structures the error was 0.30 eV (55%) in rev-vdW-DF2, 0.28 eV (51%) in RPBE. RPBE has no dispersion term, so can put a state that dispersion binds, as it does a large adsorbed molecule, far too high. The methods' agreement is therefore also counted without it."], "members": [{"member": "Cl", "r²SCAN+rVV10": 1.75, "HSE06-D3(BJ)": 1.89, "rev-vdW-DF2": 1.7, "RPBE": 2.55, "ωB97M-V": 1.66}, {"member": "NEtMe", "note": "Its own record lists a doubt.", "r²SCAN+rVV10": 2.32, "HSE06-D3(BJ)": 2.55, "rev-vdW-DF2": 2.41, "RPBE": 4.39, "ωB97M-V": 2.23}], "agreement": {"margin": 0.03, "all methods but RPBE": {"on_each_member's_sign": {"agree": 2, "disagree": 0}, "on_each_pair's_order": {"agree": 1, "disagree": 0}}, "all methods": {"on_each_member's_sign": {"agree": 2, "disagree": 0}, "on_each_pair's_order": {"agree": 1, "disagree": 0}}, "HSE06-D3(BJ) against r²SCAN+rVV10": {"on_each_member's_sign": {"agree": 2, "disagree": 0}, "on_each_pair's_order": {"agree": 1, "disagree": 0}, "mean_difference": 0.185, "mean_absolute_difference_as_percent_of_the_mean_size": 9.1, "mean_absolute_difference_in_changes_between_members_as_percent_of_their_mean_size": 15.8}, "rev-vdW-DF2 against r²SCAN+rVV10": {"on_each_member's_sign": {"agree": 2, "disagree": 0}, "on_each_pair's_order": {"agree": 1, "disagree": 0}, "mean_difference": 0.02, "mean_absolute_difference_as_percent_of_the_mean_size": 3.4, "mean_absolute_difference_in_changes_between_members_as_percent_of_their_mean_size": 24.6}, "ωB97M-V against r²SCAN+rVV10": {"on_each_member's_sign": {"agree": 2, "disagree": 0}, "on_each_pair's_order": {"agree": 1, "disagree": 0}, "mean_difference": -0.09, "mean_absolute_difference_as_percent_of_the_mean_size": 4.4, "mean_absolute_difference_in_changes_between_members_as_percent_of_their_mean_size": 0.0}, "RPBE against r²SCAN+rVV10": {"on_each_member's_sign": {"agree": 2, "disagree": 0}, "on_each_pair's_order": {"agree": 1, "disagree": 0}, "mean_difference": 1.43, "mean_absolute_difference_as_percent_of_the_mean_size": 70.5, "mean_absolute_difference_in_changes_between_members_as_percent_of_their_mean_size": 222.8}}}, {"quantity": "the saddle's energy from the gas, in eV", "methods_and_checks": ["Plane-wave PAW DFT on slabs in the DFT code, with no zero-point terms. A learned potential proposed the structures, r²SCAN+rVV10 converged them, and any other method is a single point on those. This sort of step hasn't been checked against measurements. Where 17 of our saddles' energies from the gas were set against experiments, mostly for small molecules on silicon and metals, r²SCAN+rVV10 was off by 0.38 eV on average (70% of their mean size), and too low in 16. On the same structures the error was 0.30 eV (55%) in rev-vdW-DF2, 0.28 eV (51%) in RPBE. RPBE has no dispersion term, so can put a state that dispersion binds, as it does a large adsorbed molecule, far too high. The methods' agreement is therefore also counted without it."], "members": [{"member": "Cl", "r²SCAN+rVV10": 0.67, "HSE06-D3(BJ)": 0.71, "rev-vdW-DF2": 0.84, "RPBE": 2.55, "ωB97M-V": 0.51}, {"member": "NEtMe", "note": "Its own record lists a doubt.", "r²SCAN+rVV10": 1.17, "HSE06-D3(BJ)": 1.36, "rev-vdW-DF2": 1.42, "RPBE": 4.39, "ωB97M-V": 1.06}], "agreement": {"margin": 0.03, "all methods but RPBE": {"on_each_member's_sign": {"agree": 2, "disagree": 0}, "on_each_pair's_order": {"agree": 1, "disagree": 0}}, "all methods": {"on_each_member's_sign": {"agree": 2, "disagree": 0}, "on_each_pair's_order": {"agree": 1, "disagree": 0}}, "HSE06-D3(BJ) against r²SCAN+rVV10": {"on_each_member's_sign": {"agree": 2, "disagree": 0}, "on_each_pair's_order": {"agree": 1, "disagree": 0}, "mean_difference": 0.115, "mean_absolute_difference_as_percent_of_the_mean_size": 12.5, "mean_absolute_difference_in_changes_between_members_as_percent_of_their_mean_size": 30.0}, "rev-vdW-DF2 against r²SCAN+rVV10": {"on_each_member's_sign": {"agree": 2, "disagree": 0}, "on_each_pair's_order": {"agree": 1, "disagree": 0}, "mean_difference": 0.21, "mean_absolute_difference_as_percent_of_the_mean_size": 22.8, "mean_absolute_difference_in_changes_between_members_as_percent_of_their_mean_size": 16.0}, "ωB97M-V against r²SCAN+rVV10": {"on_each_member's_sign": {"agree": 2, "disagree": 0}, "on_each_pair's_order": {"agree": 1, "disagree": 0}, "mean_difference": -0.135, "mean_absolute_difference_as_percent_of_the_mean_size": 14.7, "mean_absolute_difference_in_changes_between_members_as_percent_of_their_mean_size": 10.0}, "RPBE against r²SCAN+rVV10": {"on_each_member's_sign": {"agree": 2, "disagree": 0}, "on_each_pair's_order": {"agree": 1, "disagree": 0}, "mean_difference": 2.55, "mean_absolute_difference_as_percent_of_the_mean_size": 277.2, "mean_absolute_difference_in_changes_between_members_as_percent_of_their_mean_size": 268.0}}}, {"quantity": "the adsorption energy, in eV", "methods_and_checks": ["Plane-wave PAW DFT on slabs in the DFT code, with no zero-point terms. A learned potential proposed the structures, r²SCAN+rVV10 converged them, and any other method is a single point on those. This sort of step hasn't been checked against measurements. Where 17 of our saddles' energies from the gas were set against experiments, mostly for small molecules on silicon and metals, r²SCAN+rVV10 was off by 0.38 eV on average (70% of their mean size), and too low in 16. On the same structures the error was 0.30 eV (55%) in rev-vdW-DF2, 0.28 eV (51%) in RPBE. RPBE has no dispersion term, so can put a state that dispersion binds, as it does a large adsorbed molecule, far too high. The methods' agreement is therefore also counted without it."], "members": [{"member": "Cl", "r²SCAN+rVV10": -1.08, "HSE06-D3(BJ)": -1.18, "rev-vdW-DF2": -0.87, "RPBE": 0.16, "ωB97M-V": -1.16}, {"member": "NEtMe", "note": "Its own record lists a doubt.", "r²SCAN+rVV10": -1.14, "HSE06-D3(BJ)": -1.19, "rev-vdW-DF2": -0.99, "RPBE": 0.75, "ωB97M-V": -1.17}], "agreement": {"margin": 0.03, "all methods but RPBE": {"on_each_member's_sign": {"agree": 2, "disagree": 0}, "on_each_pair's_order": {"agree": 0, "disagree": 0, "too_close_to_tell": 1}}, "all methods": {"on_each_member's_sign": {"agree": 0, "disagree": 2}, "on_each_pair's_order": {"agree": 0, "disagree": 1}}, "HSE06-D3(BJ) against r²SCAN+rVV10": {"on_each_member's_sign": {"agree": 2, "disagree": 0}, "on_each_pair's_order": {"agree": 0, "disagree": 0, "too_close_to_tell": 1}, "mean_difference": -0.075, "mean_absolute_difference_as_percent_of_the_mean_size": 6.8, "mean_absolute_difference_in_changes_between_members_as_percent_of_their_mean_size": 83.3}, "rev-vdW-DF2 against r²SCAN+rVV10": {"on_each_member's_sign": {"agree": 2, "disagree": 0}, "on_each_pair's_order": {"agree": 1, "disagree": 0}, "mean_difference": 0.18, "mean_absolute_difference_as_percent_of_the_mean_size": 16.2, "mean_absolute_difference_in_changes_between_members_as_percent_of_their_mean_size": 100.0}, "ωB97M-V against r²SCAN+rVV10": {"on_each_member's_sign": {"agree": 2, "disagree": 0}, "on_each_pair's_order": {"agree": 0, "disagree": 0, "too_close_to_tell": 1}, "mean_difference": -0.055, "mean_absolute_difference_as_percent_of_the_mean_size": 5.0, "mean_absolute_difference_in_changes_between_members_as_percent_of_their_mean_size": 83.3}, "RPBE against r²SCAN+rVV10": {"on_each_member's_sign": {"agree": 0, "disagree": 2}, "on_each_pair's_order": {"agree": 0, "disagree": 1}, "mean_difference": 1.56, "mean_absolute_difference_as_percent_of_the_mean_size": 141.0, "mean_absolute_difference_in_changes_between_members_as_percent_of_their_mean_size": 1083.3}}}, {"quantity": "the reaction energy, in eV", "methods_and_checks": ["Plane-wave PAW DFT on slabs in the DFT code, with no zero-point terms. A learned potential proposed the structures, r²SCAN+rVV10 converged them, and any other method is a single point on those. This sort of step hasn't been checked against measurements. Where 17 of our saddles' energies from the gas were set against experiments, mostly for small molecules on silicon and metals, r²SCAN+rVV10 was off by 0.38 eV on average (70% of their mean size), and too low in 16. On the same structures the error was 0.30 eV (55%) in rev-vdW-DF2, 0.28 eV (51%) in RPBE. RPBE has no dispersion term, so can put a state that dispersion binds, as it does a large adsorbed molecule, far too high. The methods' agreement is therefore also counted without it."], "members": [{"member": "Cl", "r²SCAN+rVV10": -0.35, "HSE06-D3(BJ)": -0.35, "rev-vdW-DF2": -0.23, "RPBE": -0.05, "ωB97M-V": -0.39}, {"member": "NEtMe", "note": "Its own record lists a doubt.", "r²SCAN+rVV10": -1.05, "HSE06-D3(BJ)": -0.99, "rev-vdW-DF2": -0.92, "RPBE": -0.01, "ωB97M-V": -1.08}], "agreement": {"margin": 0.03, "all methods but RPBE": {"on_each_member's_sign": {"agree": 2, "disagree": 0}, "on_each_pair's_order": {"agree": 1, "disagree": 0}}, "all methods": {"on_each_member's_sign": {"agree": 1, "disagree": 0, "too_close_to_tell": 1}, "on_each_pair's_order": {"agree": 0, "disagree": 1}}, "HSE06-D3(BJ) against r²SCAN+rVV10": {"on_each_member's_sign": {"agree": 2, "disagree": 0}, "on_each_pair's_order": {"agree": 1, "disagree": 0}, "mean_difference": 0.03, "mean_absolute_difference_as_percent_of_the_mean_size": 4.3, "mean_absolute_difference_in_changes_between_members_as_percent_of_their_mean_size": 8.6}, "rev-vdW-DF2 against r²SCAN+rVV10": {"on_each_member's_sign": {"agree": 2, "disagree": 0}, "on_each_pair's_order": {"agree": 1, "disagree": 0}, "mean_difference": 0.125, "mean_absolute_difference_as_percent_of_the_mean_size": 17.9, "mean_absolute_difference_in_changes_between_members_as_percent_of_their_mean_size": 1.4}, "ωB97M-V against r²SCAN+rVV10": {"on_each_member's_sign": {"agree": 2, "disagree": 0}, "on_each_pair's_order": {"agree": 1, "disagree": 0}, "mean_difference": -0.035, "mean_absolute_difference_as_percent_of_the_mean_size": 5.0, "mean_absolute_difference_in_changes_between_members_as_percent_of_their_mean_size": 1.4}, "RPBE against r²SCAN+rVV10": {"on_each_member's_sign": {"agree": 1, "disagree": 0, "too_close_to_tell": 1}, "on_each_pair's_order": {"agree": 0, "disagree": 1}, "mean_difference": 0.67, "mean_absolute_difference_as_percent_of_the_mean_size": 95.7, "mean_absolute_difference_in_changes_between_members_as_percent_of_their_mean_size": 105.7}}}]}